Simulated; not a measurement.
{"formula": "AgMo3O6(PO4)2", "space_group": "P2_1/m", "property": "orbital make-up of the electronic states", "method": {"name": "r²SCAN+U (U = 2.7 eV on Mo), with Löwdin's projections of the states", "program": "our DFT code", "known_error": "In our tests on eleven compounds of Cr to Ni, VASP's U, which acts on other orbitals than our DFT code's, gave the d states 1 to 9 points more of the valence edge, in one made the lowest empty state another band's, and moved the d states' centre up by up to 0.4 eV and the anion's p down by up to 0.6 in the five where those were compared, while another choice of orbitals often changes a share by 10 to 60% of itself."}, "notes": ["Our DFT code projects the states on free atoms' orbitals, made orthogonal by Löwdin's method, and our own script averages over energy, so counts and shares are approximate.", "A shell's centre is the mean energy of the middle 80% of its filled states, over all its element's atoms, and its marks are the means around their 10% and 90% points. Its count includes its share of the bonds, so a formally empty shell has one too.", "What a shell has below the lowest energy that is counted, as in the 2s bands of N, O and F, is left out, so its count can be short.", "Energies are from the valence-band top, and states are counted down to −12 eV. A shell may have gaps between its marks, so its centre is a mean and needn't be a level. Weight in a distant band can pull a mark far out, and the centre too.", "The U lowers the filled states of the shell that it acts on and raises the empty ones, so these figures depend on its size.", "The shares of the highest filled and the lowest empty state are means over any states that are degenerate with them. Those within 0.3 eV can differ, since a flatter band nearby can outweigh that state.", "The rest of the states lies in shells that aren't named, such as most elements' outer s, or in no orbital, as between the atoms. Most metals' empty p shells aren't projected on, so their neighbours' counts and shares take in part of that weight.", "The remaining notes are on the crystal's structure and ground state.", "The gap in r²SCAN+U may be too narrow, but a U on Mo or W can also open a gap in a crystal that is really a metal.", "r²SCAN+U can choose the wrong magnetic order, or give one to a crystal that really has none.", "A U can give moments to a compound with one d electron that really has none, as it does the metal SrVO₃, and VO₂, whose ions really pair."], "caution": "The crystal's structure or ground state is in some doubt; see the notes after the results.", "structure": {"cell": {"a": 8.147, "b": 6.404, "c": 10.541, "beta": 110.93}, "sites": [["Ag", "2e", -0.016, 0.25, 0.2333], ["Mo", "2e", 0.3292, 0.25, 0.8765], ["Mo", "2e", 0.7485, 0.25, 0.5059], ["Mo", "2e", 0.7647, 0.25, 0.8289], ["P", "2e", 0.3435, 0.25, 0.5607], ["P", "2e", 0.3775, 0.25, 0.1999], ["O", "2e", 0.2747, 0.25, 0.6782], ["O", "2e", 0.4452, 0.25, 0.0814], ["O", "2e", 0.5332, 0.25, 0.3329], ["O", "2e", 0.5443, 0.25, 0.6139], ["O", "2e", 0.5696, 0.25, 0.8836], ["O", "2e", 0.8736, 0.25, 0.7022], ["O", "2e", 0.9026, 0.25, 0.4345], ["O", "2e", 0.9369, 0.25, 0.9756], ["O", "4f", 0.2079, 0.0307, 0.8709], ["O", "4f", 0.2581, 0.06, 0.1906], ["O", "4f", 0.2693, 0.0594, 0.4706]], "relaxed_in": "r²SCAN+U (U = 2.7 eV on Mo)", "starting_structure": "a measured one from the Crystallography Open Database"}, "values": {"filled_shells": {"Ag 4d": {"electrons_per_atom": 9.9, "centre_eV": -1.12, "lower_mark_eV": -2.9, "upper_mark_eV": -0.6}, "Mo 4d": {"electrons_per_atom": 3.4, "centre_eV": -4.99, "lower_mark_eV": -7.5, "upper_mark_eV": -2.1}, "P 3p": {"electrons_per_atom": 1.0, "centre_eV": -6.43, "lower_mark_eV": -7.8, "upper_mark_eV": -3.4}, "O 2p": {"electrons_per_atom": 4.8, "centre_eV": -3.84, "lower_mark_eV": -7.2, "upper_mark_eV": -1.7}}, "shares_within_0.3_eV_of_the_valence_band_top_percent": {"Mo 4d": 47, "O 2p": 43, "Ag 4d": 5, "P 3p": 1, "the rest": 3}, "shares_within_0.3_eV_of_the_conduction_band_bottom_percent": {"Mo 4d": 63, "O 2p": 30, "P 3p": 1, "the rest": 6}, "shares_of_the_highest_filled_state_percent": {"O 2p": 47, "Mo 4d": 44, "Ag 4d": 5, "P 3p": 1, "the rest": 3}, "shares_of_the_lowest_empty_state_percent": {"Mo 4d": 59, "O 2p": 32, "P 3p": 1, "the rest": 8}, "other_spins_edge_below_the_valence_band_top_eV": 0.51, "other_spins_edge_above_the_conduction_band_bottom_eV": 0.13, "top_and_bottom_have_opposite_spins": false}, "ground_state": {"method": "r²SCAN+U", "program": "our DFT code", "energy_above_hull_meV_per_atom": 4, "magnetic_order": "ferromagnetic", "kind_of_order_is_decided_in_this_method": false}, "notes_on_the_results": {"notes": ["The remaining notes are on the crystal's structure and ground state.", "The magnetic order is undecided, since the lowest states are too close to rank with confidence.", "The gap depends on the order: in r²SCAN+U and on the same k-points, another state, with opposed spins and no net moment, has a gap that is 0.16 eV wider.", "The electrons with a U may settle in several states, and this is the lowest that a search found in this cell."]}, "run_times": {"this_property": ["Our DFT code, r²SCAN+U single point with density of states (40 atoms, 48 k-points, 432-point k-mesh for the density of states, spin-polarised): 3.8 min on 16 vCPUs (AMD EPYC)."]}}